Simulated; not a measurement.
{"film": "amorphous HfO₂", "guest": "Zn", "charge": "+2", "method": "Plane-wave PAW DFT in our DFT code, at Γ, in fixed periodic cells with one added atom of the guest. Many starts were proposed by a learned potential, and r²SCAN found every structure here, with a cutoff of 330 eV, coarse grids and a held total spin. Energies are single points at those structures, with a free spin and the program's search for lower electronic states, in r²SCAN, r²SCAN+rVV10 and PBEsol at 570 eV, and in HSE06 and DD-PBE0 at 510 eV. (The cutoffs are smooth, and the program's warnings quote their upper ends, 10% higher.) Another method may prefer another site, spin or path than r²SCAN's. DD-PBE0 is PBE0 with 1/ε∞ of exact exchange, here 0.23. A full shell with a wide gap was tested for a magnetic state only in r²SCAN. There is no spin–orbit coupling, and no thermal or zero-point term. A cell's highest filled and lowest empty Kohn–Sham levels are given where they lie at the guest, shifted for its images, which can put them outside the gap.", "cells": "The film is modelled by 6 periodic cells, with no surface, which were chosen from 12 for a low energy and a wide gap. First the learned potential PET-MAD-S 1.6 quenched them from the melt at a median rate of about 70 K/ps, with springs to keep hot anions from pairing. r²SCAN, in an earlier build of our DFT code, then aged each by keeping whichever of over 100 local disturbances lowered it, and r²SCAN+rVV10 relaxed it to zero stress. This record uses 4 of them.", "check_against_measurements": "This film and charge haven't been checked. In the method's main check, which it missed, singly charged ions' barriers in SiO₂ and As₂Se₃ were about a quarter too low. Six looser comparisons were from 56% too low to 31% too high, and four disputed or doubtful measurements were missed by factors of 2 to 9.", "known_errors": "Cells' barriers scatter by a median 21% of their mean. A missed chain leaves a barrier too high, and a missed site too low. Searched twice as hard from another seed, 11 barriers under 2.8 eV moved by a mean of 7% (37% at worst). Higher ones are usually too high: 11 moved by a mean of 12% (39% at worst), mostly downwards. The RPA, at r²SCAN's structures, differed from 113 full shells' barriers by a mean of 4%, and VASP's r²SCAN from 14 barriers by 1%. In cells four times as large, 9 barriers at charge +1 moved by a mean of 1.4%, and 3 other saddles weren't found again. Real films have rarer and deeper traps, and other defects, than a few small cells do.", "film_alone": {"atoms_in_a_cell": {"Hf": 36, "O": 72}, "density_g_per_cm3": 9.71, "r²SCAN_permittivity_at_Γ_as_a_median_of_three_cells": {"static": 19.0, "optical": 4.43}, "gap_at_Γ_eV": {"r²SCAN": 4.46, "r²SCAN+rVV10": 4.43, "PBEsol": 3.91, "HSE06": 5.57, "DD-PBE0": 6.14}}, "definitions": "A cell's barrier is the highest top on the lowest chain of hops found that takes the guest from its lowest site to a site at least 10 Å away, and counts from the lowest site. The search, in r²SCAN, pulled the guest from the low sites in many directions, ran elastic bands between some of them, converged the saddles that mattered, and relaxed to both sides of each. The other methods were run only at the first site and r²SCAN's one or two highest tops, so they can miss their own highest. It's that atom's own barrier, with no field and no other defect. The charge is the whole cell's, and the barrier has no correction for its images. The film's strain energy is that of its atoms as they stand, with the guest taken away, over the untouched film. Its lasting change compares the last site with the first, each emptied and relaxed. Two of the film's atoms count as bonded up to 0.33 Å over their covalent radii's sum, unless both are Si, Ge, B or P and they share two or more N, O or C neighbours. A bond is listed as broken or made only if their distance also changes by over 0.5 Å, and a metal's contacts with metals, Si or Ge aren't listed.", "this_charge's_mean_energy_over_the_stablest_at_mid-gap_eV": {"r²SCAN": 0.0, "HSE06": 0.0}, "methods_spread_percent_of_r²SCAN's": 12, "methods_agree_on_the_cells'_order": true, "rates": {"about": "log₁₀ of the rate a second of such a move, from each method's mean barrier, with an assumed prefactor of 10¹³ a second, no field, and the film and the charge unchanged. An error of 0.2 eV is 1.5 powers of ten at 400 °C.", "100 °C": {"r²SCAN": -28.9, "r²SCAN+rVV10": -29.0, "PBEsol": -24.4, "HSE06": -29.4, "DD-PBE0": -29.5, "r²SCAN's_slowest_and_fastest_cells": [-49.1, -18.8]}, "400 °C": {"r²SCAN": -10.2, "r²SCAN+rVV10": -10.3, "PBEsol": -7.7, "HSE06": -10.5, "DD-PBE0": -10.6, "r²SCAN's_slowest_and_fastest_cells": [-21.4, -4.6]}}, "by_cell": {"cell 1": {"search": "25 paths that a learned potential proposed, 370 pulls and 13 bands met 99 sites and 63 converged saddles, in 11,541 force calls, of which the last 3,664 gained little or nothing.", "r²SCAN": {"lowest_site": {"film's_bonds_changed": "none", "neighbours_Å": "O 1.85, O 1.93, O 1.95, O 2.00", "guest's_Bader_charge_e": 1.3, "cell's_moment_μB": 0, "film's_strain_energy_eV": 1.74, "atoms_within_3.6_Å_of_the_guest_xyz": "O -0.60 -1.40 1.04; O -0.57 1.82 -0.29; O 1.17 -0.79 -1.34; O 1.74 0.57 0.83; O -2.80 -0.14 0.36; O -1.36 -1.72 -1.92; Hf 0.98 2.50 1.20; Hf 2.59 0.85 -1.32; Hf -2.16 -2.12 0.02; O -0.80 2.03 2.20; Hf 0.03 -0.58 -3.06; Hf -2.35 1.87 0.85; O 0.91 1.30 -2.72; Hf 0.72 -1.82 2.47; O 2.11 -2.29 0.87; O 1.92 2.81 -0.63; O -0.23 -0.24 3.47"}, "highest_top": {"distance_from_the_lowest_site_Å": 4.4, "film's_bonds_changed_since_then": {"broken": {"Hf–O": 3}, "made": {"Hf–O": 4}}, "neighbours_Å": "O 1.85, O 1.87, O 2.02, O 2.27, O 2.29, O 2.46", "guest's_Bader_charge_e": 1.27, "cell's_moment_μB": 0, "highest_filled_level": {"over_the_film's_valence_edge_eV": -0.2, "share_on_the_guest": 0.13}, "film's_strain_energy_eV": 4.74, "atoms_within_3.6_Å_of_the_guest_xyz": "O -0.76 0.37 -1.64; O 0.36 -1.01 1.54; O 1.57 -1.09 -0.65; O 0.86 2.07 -0.35; O -1.51 1.31 1.12; O -1.49 -1.94 -0.30; Hf -1.21 2.31 -0.76; Hf -0.78 0.14 2.70; Hf 0.40 -2.78 0.37; Hf 2.79 0.59 -0.59; Hf -1.28 -1.59 -2.50; O -2.40 -1.04 2.11; O 0.25 -3.02 -1.74; O 2.32 0.69 -2.57; Hf 0.41 1.18 -3.31; O 3.01 1.67 1.00"}, "hops": [{"top_eV": 0.88, "neighbours_at_the_top_Å": "O 1.84, O 1.90, O 1.94, O 2.24", "next_site_eV": 0.5, "neighbours_there_Å": "O 1.97, O 1.99, O 2.03, O 2.05, O 2.08", "guest_moves_Å": 2.7, "film's_largest_move_Å": 0.3, "lesser_sites_passed": 1}, {"top_eV": 2.77, "neighbours_at_the_top_Å": "O 1.88, O 1.91, O 1.92, O 2.15", "next_site_eV": 2.43, "neighbours_there_Å": "O 1.87, O 1.89, O 2.07, O 2.11, O 2.12", "guest_moves_Å": 2.8, "film's_largest_move_Å": 2.0, "lesser_sites_passed": 2}, {"top_eV": 2.78, "neighbours_at_the_top_Å": "O 1.85, O 1.87, O 2.02, O 2.27, O 2.29, O 2.46", "next_site_eV": 0.42, "neighbours_there_Å": "O 1.88, O 1.99, O 2.11, O 2.13, O 2.21, O 2.26", "guest_moves_Å": 2.8, "film's_largest_move_Å": 2.0, "lesser_sites_passed": 1}, {"top_eV": 2.56, "neighbours_at_the_top_Å": "O 1.80, O 1.81, O 2.24, O 2.34, Hf 2.65", "next_site_eV": 1.85, "neighbours_there_Å": "O 1.88, O 1.93, O 1.98, O 2.01", "guest_moves_Å": 3.4, "film's_largest_move_Å": 0.4}, {"top_eV": 2.5, "neighbours_at_the_top_Å": "O 1.86, O 1.99, O 2.05, O 2.35, O 2.45, Hf 2.51", "next_site_eV": 1.58, "neighbours_there_Å": "O 1.88, O 1.88, O 1.89, O 2.06", "guest_moves_Å": 2.3, "film's_largest_move_Å": 0.3}, {"top_eV": 2.77, "neighbours_at_the_top_Å": "O 1.82, O 1.88, O 1.94", "next_site_eV": 1.69, "neighbours_there_Å": "O 1.91, O 1.96, O 2.02, O 2.06, O 2.30", "guest_moves_Å": 2.8, "film's_largest_move_Å": 0.3}], "film's_bonds_changed_at_the_end": "none", "lasting_change_in_the_film_eV": 0.0}}, "cell 2": {"search": "25 paths that a learned potential proposed, 946 pulls and 26 bands met 384 sites and 127 converged saddles, in 41,001 force calls, of which the last 9,719 gained little or nothing. It had gone on from a lower site that was found after it first ended.", "r²SCAN": {"lowest_site": {"film's_bonds_changed": {"broken": {"Hf–O": 31}, "made": {"Hf–O": 36}}, "neighbours_Å": "O 1.94, O 1.94, O 2.09, O 2.12, O 2.19, O 2.43", "guest's_Bader_charge_e": 1.39, "cell's_moment_μB": 0, "highest_filled_level": {"over_the_film's_valence_edge_eV": -0.28, "share_on_the_guest": 0.13}, "film's_strain_energy_eV": 1.17, "atoms_within_3.6_Å_of_the_guest_xyz": "O 1.17 -1.26 0.90; O -1.24 0.82 -1.26; O -0.47 1.48 1.40; O 1.29 1.64 -0.33; O -1.51 -1.31 0.90; O 0.49 -1.56 -1.79; Hf -0.34 2.82 -1.18; Hf -0.13 -2.28 2.18; Hf -3.17 0.19 -0.62; Hf 1.15 2.65 1.61; Hf 1.57 -2.98 -0.57; O -3.04 0.98 1.31; O -0.38 -0.58 3.39; O 2.64 1.24 1.92; Hf -1.65 1.08 2.94; O 2.86 0.52 -2.06; O -2.77 -1.75 -1.41"}, "highest_top": {"distance_from_the_lowest_site_Å": 6.5, "film's_bonds_changed_since_then": {"broken": {"Hf–O": 9}, "made": {"Hf–O": 7}}, "neighbours_Å": "O 1.84, O 1.86, O 1.90, O 1.92", "guest's_Bader_charge_e": 1.23, "cell's_moment_μB": 0, "film's_strain_energy_eV": 3.68, "atoms_within_3.6_Å_of_the_guest_xyz": "O 0.77 -1.64 -0.32; O 0.86 1.45 0.79; O -1.30 -0.10 1.39; O -1.31 0.06 -1.41; O 1.47 0.96 -1.86; Hf 0.50 2.47 -0.92; Hf 2.39 -1.00 -1.34; Hf -0.74 -1.86 -2.12; Hf -2.89 -0.38 0.01; Hf 0.07 -1.12 2.70; O -1.39 2.70 0.19; O -0.79 -2.73 1.72; Hf -1.59 1.76 2.33; O -2.40 -2.12 -0.91; O 1.66 -2.16 2.09; O 3.50 0.13 0.12; O 1.24 -1.51 -2.97; O 2.16 0.66 2.80"}, "hops": [{"top_eV": 4.21, "neighbours_at_the_top_Å": "O 1.78, O 1.89, O 2.02, O 2.26, Hf 2.53", "next_site_eV": 3.31, "neighbours_there_Å": "O 1.90, O 1.95, O 1.99, O 2.04, O 2.19", "guest_moves_Å": 5.4, "film's_largest_move_Å": 0.8, "lesser_sites_passed": 3}, {"top_eV": 4.14, "neighbours_at_the_top_Å": "O 1.79, O 1.82, O 2.04, O 2.47, Hf 2.73", "next_site_eV": 3.38, "neighbours_there_Å": "O 1.89, O 1.94, O 1.96, O 1.96, O 2.41", "guest_moves_Å": 1.9, "film's_largest_move_Å": 0.9}, {"neighbours_at_the_top_Å": "O 1.84, O 1.86, O 1.90, O 1.92", "next_site_eV": 2.25, "neighbours_there_Å": "O 1.99, O 2.02, O 2.10, O 2.27, O 2.46", "guest_moves_Å": 3.3, "film's_largest_move_Å": 3.6, "lesser_sites_passed": 2}, {"top_eV": 3.63, "top_is": "the highest point of a pull or a band, as no saddle converged", "neighbours_at_the_top_Å": "O 1.96, O 1.96, O 2.00, O 2.31, O 2.38", "next_site_eV": 1.31, "neighbours_there_Å": "O 1.96, O 1.99, O 2.12, O 2.17, O 2.26", "guest_moves_Å": 0.3, "film's_largest_move_Å": 1.3}, {"top_eV": 2.66, "top_is": "the highest point of a pull or a band, as no saddle converged", "neighbours_at_the_top_Å": "O 1.88, O 1.91, O 1.98, O 2.00", "next_site_eV": 0.68, "neighbours_there_Å": "O 1.96, O 2.00, O 2.03, O 2.27", "guest_moves_Å": 0.3, "film's_largest_move_Å": 1.8, "lesser_sites_passed": 1}, {"top_eV": 4.23, "neighbours_at_the_top_Å": "O 1.77, O 1.86, O 1.89, O 2.38", "next_site_eV": 1.76, "neighbours_there_Å": "O 1.91, O 2.02, O 2.07, O 2.10, O 2.28, Hf 2.69", "guest_moves_Å": 5.8, "film's_largest_move_Å": 1.4, "lesser_sites_passed": 7}], "film's_bonds_changed_at_the_end": {"broken": {"Hf–O": 26}, "made": {"Hf–O": 26}}, "lasting_change_in_the_film_eV": -0.26}}, "cell 3": {"search": "4 paths that a learned potential proposed, 205 pulls and 5 bands met 83 sites and 27 converged saddles, in 7,391 force calls, of which the last 3,883 gained little or nothing.", "r²SCAN": {"lowest_site": {"film's_bonds_changed": "none", "neighbours_Å": "O 1.94, O 1.96, O 2.02, O 2.06", "guest's_Bader_charge_e": 1.32, "cell's_moment_μB": 0, "film's_strain_energy_eV": 2.0, "atoms_within_3.6_Å_of_the_guest_xyz": "O 0.57 -1.35 -1.28; O 0.50 0.16 1.88; O -0.97 1.05 -1.43; O 1.22 1.64 -0.29; O -2.35 0.03 1.22; Hf 0.01 -0.04 -2.90; O 2.87 -1.05 0.47; Hf 1.55 2.18 1.76; Hf -1.22 -0.45 2.95; Hf -0.22 3.02 -1.11; O -1.49 -2.20 1.86; O 2.17 0.07 -2.61; O -1.63 -2.88 -0.84; Hf 2.62 -1.76 -1.38; Hf -2.95 -1.85 0.35; Hf 2.11 -1.09 2.57"}, "highest_top": {"distance_from_the_lowest_site_Å": 8.1, "film's_bonds_changed_since_then": {"broken": {"Hf–O": 5}, "made": {"Hf–O": 5}}, "neighbours_Å": "O 1.85, O 1.98, O 2.01, O 2.35, O 2.47", "guest's_Bader_charge_e": 1.3, "cell's_moment_μB": 0, "film's_strain_energy_eV": 4.03, "atoms_within_3.6_Å_of_the_guest_xyz": "O 0.95 -0.79 1.38; O -1.31 1.20 -0.89; O -0.94 -1.62 -0.72; O 0.99 2.04 -0.60; O 1.82 -1.11 -1.25; O -1.01 1.24 2.02; Hf 0.69 2.43 1.38; O -0.40 -0.41 -2.85; Hf 0.23 1.50 -2.53; Hf -2.56 -0.41 -1.49; Hf 0.63 -2.77 1.17; Hf 0.46 -2.17 -2.26; O -3.29 0.00 0.36; Hf -2.89 1.71 1.09; O 1.41 1.45 2.92"}, "hops": [{"top_eV": 1.85, "neighbours_at_the_top_Å": "O 1.96, O 2.02, O 2.06, O 2.06, O 2.25", "next_site_eV": 0.93, "neighbours_there_Å": "O 1.98, O 2.02, O 2.04, O 2.11, O 2.32", "guest_moves_Å": 0.4, "film's_largest_move_Å": 1.8}, {"top_eV": 1.63, "neighbours_at_the_top_Å": "O 1.95, O 2.06, O 2.10, O 2.29", "next_site_eV": 1.36, "neighbours_there_Å": "O 1.89, O 1.90, O 2.06, O 2.09", "guest_moves_Å": 2.0, "film's_largest_move_Å": 1.1, "lesser_sites_passed": 1}, {"top_eV": 2.21, "neighbours_at_the_top_Å": "O 1.83, O 1.89, O 2.09", "next_site_eV": 1.85, "neighbours_there_Å": "O 1.92, O 1.98, O 2.07, O 2.18", "guest_moves_Å": 3.3, "film's_largest_move_Å": 1.2, "lesser_sites_passed": 2}, {"top_eV": 2.57, "neighbours_at_the_top_Å": "O 1.91, O 2.07, O 2.08, O 2.11, O 2.48", "next_site_eV": 1.03, "neighbours_there_Å": "O 1.91, O 1.91, O 1.98, O 2.06", "guest_moves_Å": 0.9, "film's_largest_move_Å": 1.8, "lesser_sites_passed": 2}, {"top_eV": 2.16, "neighbours_at_the_top_Å": "O 1.84, O 1.98, O 2.07, O 2.18, Hf 2.63", "next_site_eV": 1.61, "neighbours_there_Å": "O 1.95, O 2.02, O 2.10, O 2.11, O 2.14", "guest_moves_Å": 2.9, "film's_largest_move_Å": 0.6}, {"top_eV": 2.67, "neighbours_at_the_top_Å": "O 1.85, O 1.98, O 2.01, O 2.35, O 2.47", "next_site_eV": 0.3, "neighbours_there_Å": "O 1.85, O 1.91, O 2.09", "guest_moves_Å": 5.9, "film's_largest_move_Å": 0.7, "lesser_sites_passed": 4}], "film's_bonds_changed_at_the_end": {"broken": {"Hf–O": 1}, "made": {"Hf–O": 1}}, "lasting_change_in_the_film_eV": 0.08}}, "cell 4": {"search": "6 paths that a learned potential proposed, 544 pulls and 15 bands met 164 sites and 54 converged saddles, in 18,741 force calls, of which the last 3,787 gained little or nothing. It had gone on from a lower site that was found after it first ended.", "r²SCAN": {"lowest_site": {"film's_bonds_changed": {"broken": {"Hf–O": 15}, "made": {"Hf–O": 18}}, "neighbours_Å": "O 1.90, O 1.91, O 1.91, O 2.28", "guest's_Bader_charge_e": 1.35, "cell's_moment_μB": 0, "film's_strain_energy_eV": 2.56, "atoms_within_3.6_Å_of_the_guest_xyz": "O -1.09 1.22 -0.96; O 1.81 0.28 0.52; O -0.98 -1.58 0.46; O -0.40 -0.94 -2.03; Hf 2.96 -0.77 -0.77; O 1.72 -2.42 -1.24; Hf -1.54 -2.53 -1.32; Hf -1.23 0.58 -2.99; O 2.07 -0.21 -2.58; O 1.40 2.83 -1.05; O 1.82 -2.57 1.44; O -1.79 2.55 1.67; Hf 2.64 2.30 0.66"}, "highest_top": {"distance_from_the_lowest_site_Å": 6.7, "film's_bonds_changed_since_then": {"broken": {"Hf–O": 4}, "made": {"Hf–O": 5}}, "neighbours_Å": "O 1.83, O 1.86, O 1.91, O 2.48, Hf 2.72", "guest's_Bader_charge_e": 1.24, "cell's_moment_μB": 0, "film's_strain_energy_eV": 2.18, "atoms_within_3.6_Å_of_the_guest_xyz": "O 0.32 -1.21 1.33; O 0.07 1.83 -0.31; O -1.17 -0.44 -1.44; O -1.95 0.80 1.31; O 0.88 -1.60 -1.77; Hf -0.73 -2.55 -0.62; Hf -1.58 1.60 -1.76; Hf -1.03 -0.32 2.79; Hf 2.04 2.21 -0.52; O 0.17 1.37 2.78; O -2.17 -2.23 0.66; Hf -1.04 2.66 1.58; Hf 1.96 -2.41 1.63; O 1.14 -3.37 0.04; Hf -0.37 -1.16 -3.37; O 3.33 0.86 -1.03"}, "hops": [{"top_eV": 1.81, "top_is": "the highest point of a pull or a band, as no saddle converged", "neighbours_at_the_top_Å": "O 1.88, O 1.89, O 2.28", "next_site_eV": 1.04, "neighbours_there_Å": "O 1.97, O 2.01, O 2.11, O 2.37, O 2.39", "guest_moves_Å": 2.6, "film's_largest_move_Å": 2.3, "lesser_sites_passed": 2}, {"top_eV": 1.79, "neighbours_at_the_top_Å": "O 1.85, O 2.02, O 2.02, O 2.38", "next_site_eV": 0.06, "neighbours_there_Å": "O 1.89, O 1.98, O 2.04, O 2.13, O 2.18", "guest_moves_Å": 4.5, "film's_largest_move_Å": 0.6}, {"top_eV": 2.35, "neighbours_at_the_top_Å": "O 1.83, O 1.86, O 1.91, O 2.48, Hf 2.72", "next_site_eV": 1.79, "neighbours_there_Å": "O 1.99, O 2.05, O 2.11, O 2.13, O 2.20", "guest_moves_Å": 4.2, "film's_largest_move_Å": 0.7, "lesser_sites_passed": 1}, {"top_eV": 2.13, "neighbours_at_the_top_Å": "O 1.87, O 1.92, O 2.12", "next_site_eV": 0.12, "neighbours_there_Å": "O 1.95, O 1.98, O 1.99, O 2.19", "guest_moves_Å": 2.6, "film's_largest_move_Å": 2.0, "lesser_sites_passed": 1}], "film's_bonds_changed_at_the_end": {"broken": {"Hf–O": 1}, "made": {"Hf–O": 2}}, "lasting_change_in_the_film_eV": 0.18}}}, "run_times": ["further relaxations at one charge, in r²SCAN at the searches' cutoff, in our DFT code, 4 runs (109 atoms): 62 to 87 s each on one H100.", "a stretch of the search for hops, in r²SCAN at the searches' cutoff, in our DFT code, 12 runs (109 atoms): 377 to 2,056 s each on one H100.", "searches for saddles and their ends with a learned potential, and not DFT, 10 runs (109 atoms): 201 to 598 s each on one shared H100.", "saddles from proposed paths, in r²SCAN at the searches' cutoff, in our DFT code, 5 runs (109 atoms): 84 to 327 s each on one H100.", "bands that could complete a lower chain, in r²SCAN at the searches' cutoff, in our DFT code, 3 runs (109 atoms): 22 to 46 s each on one H100.", "single points in r²SCAN, with the search for lower states, in our DFT code, 17 runs (108 to 109 atoms): 102 to 2,251 s each on 8 vCPUs (AMD EPYC 9755).", "single points in r²SCAN, then r²SCAN+rVV10, then PBEsol, with the search for lower states, in our DFT code, 10 runs (109 atoms): 168 to 335 s each on 8 vCPUs (AMD EPYC 9755).", "single points in HSE06, then DD-PBE0, with the search for lower states, in our DFT code, 10 runs (109 atoms): 17 to 23 s each on one H100.", "relaxations of the film with the guest taken out, in r²SCAN at the searches' cutoff, in our DFT code, 6 runs (108 atoms): 228 to 725 s each on 4 vCPUs (AMD EPYC 9755)."]}